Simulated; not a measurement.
{"formula": "CuAl2", "space_group": "I4/mcm", "property": "the elastic constants, and the bulk, shear and Young's moduli", "method": {"name": "small strains, starting from the crystal as relaxed in revPBE", "program": "our DFT code", "run_in": "revPBE", "as_run": ["Our DFT code strained the relaxed crystal, in revPBE."], "in_general": "The cell is strained slightly along each independent direction, its atoms are relaxed, and the elastic constants are read from the stresses, in the ground state's own method and magnetic order. The moduli are Hill's means for a dense polycrystal at 0 K. They say how a perfect crystal gives at first, and nothing of when it yields or breaks. Our DFT code, VASP or ABINIT gives the forces and stresses, and our own scripts fit the constants to them. Outside our DFT code they also relax the atoms, and they correct VASP's stress for its cutoff."}, "notes": ["Our DFT code strained the relaxed crystal, in revPBE."], "structure": {"cell": {"a": 6.088, "c": 4.911}, "sites": [["Cu", "4a", 0, 0, 0.25], ["Al", "8h", 0.1586, 0.6586, 0]], "relaxed_in": "revPBE", "starting_structure": "a measured one from the Crystallography Open Database"}, "values": {"bulk_modulus_in_GPa": 96, "shear_modulus_in_GPa": 37, "Young's_modulus_in_GPa": 98}, "notes_on_the_results": {"notes": ["Elastic constants in GPa (atoms relaxed under strains of about 2%, x along a and y in the plane of a and b): C₁₁ = 164, C₁₂ = 70.3, C₁₃ = 57.1, C₃₃ = 168, C₄₄ = 25.4, C₆₆ = 40.0.", "A polycrystal, by Hill's mean: bulk modulus 96.1 GPa, shear modulus 37.0 GPa, Young's modulus 98.4 GPa, Poisson's ratio 0.33."]}, "run_times": {"this_calculation": ["Our DFT code, revPBE relaxation in a fixed cell for the elastic constants, 4 runs (6 atoms, 14×14×14 k-mesh): from 8 s (3 steps) to 18 s (4 steps) on 16 vCPUs (AMD EPYC), summing to 51 s."]}}